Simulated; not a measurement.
{"material": "amorphous SiO₂/largely crystalline HfO₂ with an oxide layer of 75% Sc and 25% Ag", "family": "dipole layers between amorphous silica and largely crystalline hafnia", "design": {"dopant": "Sc", "codopant": "Ag", "share": 25}, "added_cations_1e14_per_cm2": {"Ag": 1.81, "Sc": 5.44}, "method": "Learned potentials made this structure. NEP89 quenched the two films, and PET-MAD relaxed them, and then, with every mass set to 25 u, melted the middle of the stack at 5000 K, held it at 3200 K for 4.5 ps, cooled it to 1400 K in 9 ps and then to 100 K, and relaxed it. r²SCAN at 500 eV (PAW, Γ point, dipole correction) then relaxed it for up to 12 steps, towards 0.12 eV/Å. Atoms tagged 0 stayed where the potentials put them, and those tagged 2 moved as one body. The undoped stacks' and crystalline oxides' values were calculated beforehand in the DFT code, with the same PAW files. A threshold shift is the vacuum step of a blank, which is the same stack with a layer of HfO₂, less this stack's.", "check_against_measurements": "This method missed its check: for six elements, differences between mean shifts were 0.32 V off, where 0.25 was allowed and predicting no change gives 0.44. That supports a large change's direction, and not its size. The other quantities are unchecked. No measured shift was compared for Ag. Measured with Sc alone, in other stacks: −0.05 V for a whole film of its oxide, with fixed charge taken out (Adachi et al., ECS Transactions 11(4), 157, 2007).", "limits": "There is no silicon channel, gate metal or fixed charge, and the layer was put at the interface by hand. The potentials have no explicit long-range electrostatics. PET-MAD's energies favour large dipoles more than r²SCAN's do, so it probably exaggerates differences between layers. The slab's free faces can set its gap. The melt's height is fixed by an assumed volume for each oxide, which the added thickness mostly repeats.", "note": "This is one small glass. Its step scatters from glass to glass by 0.6 to 1.2 V, depending on the layer, so only the mean of many is a prediction. A state's shares are as the DFT code divides it among the atoms, and another division would give other shares.", "zero_of_the_shifts": "The blank only adds HfO₂ to HfO₂, which should shift nothing, yet its vacuum step lies 0.26 ± 0.05 V from that of the stack with no layer, for an unknown cause. So the zero of these shifts is unsure by about that much, and those from the blank were mostly more negative than the measured ones.", "threshold_shift_of_all_cells_V": {"mean": -0.388, "standard_error": 0.074, "cells": 125, "mean_from_the_stack_with_no_layer": -0.122}, "r2SCAN": {"vacuum_step_hafnia_less_silica_eV": -1.839, "slab_gap_eV": 3.085, "highest_filled_state_shares": {"O": 0.53, "Si": 0.03, "Hf": 0.0, "Sc": 0.0, "Ag": 0.44}, "lowest_empty_state_shares": {"O": 0.4, "Si": 0.0, "Hf": 0.55, "Sc": 0.02, "Ag": 0.03}, "threshold_shift_V": 0.823, "largest_force_left_eV_per_angstrom": 0.108, "dopants": {"Ag": {"effective_coordination_number": 3.83, "oxygen_bond_angstrom": 2.371, "share_of_its_oxygens_on_Si": 0.22, "share_of_its_oxygens_on_Hf": 0.78}, "Sc": {"effective_coordination_number": 4.93, "oxygen_bond_angstrom": 2.064, "share_of_its_oxygens_on_Si": 0.33, "share_of_its_oxygens_on_Hf": 0.81}}, "Si_O_Si_bridges": 42, "oxygens_on_one_Si": 12, "O_O_bonds": 0}, "structure_from_the_learned_potentials": {"cell_angstrom": [10.5, 10.5, 29.0], "elements": "O Si O O O Si Si Si Si O O Si O O O O Si O O O O O O Si O Si O O O O O Si O O O O Si O O Si O O Si O Si Si O O O Si Si Si Si O Si Si O Si O O O Si Si O O O O O O O O O O Hf O O O Hf Hf Hf O O O Hf O O O O Hf Hf Hf Hf O Hf Hf O O O O O Hf Hf O O O Hf Hf Hf O O O O O O O Hf O O O O O O O Hf O O Hf Hf Hf O O Hf O O O O Hf O O O O O O Hf O Sc O O Sc Sc O Ag O Sc Sc O Sc Ag O O O O", "tags": "100111011111110000011000110101110111101010111000010100011101000001110001222211122121211111112122112221212221222211121112211212122111221122112212111111111111111111", "positions_angstrom": [[3.638, 1.459, 14.84], [4.524, 10.298, 6.016], [1.972, 4.996, 6.562], [3.099, 0.107, 9.704], [1.814, 4.33, 10.789], [1.228, 3.161, 11.74], [3.104, 3.962, 7.132], [8.158, 8.982, 13.369], [5.91, 9.538, 11.486], [0.764, 8.298, 10.804], [7.434, 9.05, 11.907], [10.453, 7.42, 11.98], [3.222, 0.594, 12.285], [7.507, 2.474, 9.99], [4.598, 0.019, 7.654], [3.506, 0.895, 5.352], [0.924, 6.164, 7.027], [7.426, 4.479, 6.409], [9.435, 8.549, 8.726], [9.6, 8.343, 13.043], [6.243, 0.631, 11.311], [1.912, 10.171, 6.957], [0.801, 6.593, 8.596], [9.848, 1.529, 6.36], [2.176, 3.142, 13.12], [0.273, 3.364, 16.457], [3.828, 8.836, 5.791], [8.708, 1.4, 12.121], [4.62, 3.964, 6.465], [3.017, 4.929, 14.893], [4.355, 5.158, 10.885], [10.395, 7.535, 9.594], [3.237, 8.404, 8.31], [8.253, 2.993, 14.158], [7.055, 8.14, 14.294], [5.951, 6.447, 12.575], [2.907, 1.2, 10.847], [7.57, 10.186, 7.609], [10.301, 3.482, 12.441], [2.565, 8.672, 6.836], [8.324, 10.26, 14.421], [9.697, 3.078, 6.766], [9.344, 2.329, 13.286], [5.053, 8.897, 12.735], [5.596, 7.607, 13.641], [2.15, 1.126, 6.235], [9.974, 0.565, 7.673], [9.91, 5.659, 6.643], [6.497, 2.114, 6.996], [3.334, 4.156, 10.151], [7.138, 0.727, 6.425], [7.739, 1.165, 10.874], [8.919, 4.444, 7.114], [8.658, 4.427, 8.733], [4.135, 9.626, 8.938], [7.354, 4.022, 9.615], [5.253, 9.116, 10.031], [5.676, 5.048, 11.838], [6.092, 4.233, 8.611], [0.831, 6.465, 12.908], [2.488, 2.455, 7.131], [8.942, 10.105, 8.491], [6.124, 3.7, 7.068], [1.508, 7.546, 6.353], [8.492, 1.073, 5.58], [7.02, 4.829, 10.955], [8.582, 0.144, 9.949], [9.563, 6.691, 10.763], [3.309, 4.565, 8.597], [6.03, 0.002, 5.48], [0.724, 1.404, 5.503], [3.703, 2.583, 10.417], [3.667, 2.822, 21.83], [5.417, 3.939, 22.111], [0.171, 5.349, 21.629], [5.411, 5.31, 23.58], [8.818, 4.158, 19.952], [7.363, 0.043, 19.435], [9.383, 8.232, 18.16], [7.17, 1.356, 23.22], [7.168, 0.099, 21.639], [8.668, 6.57, 19.167], [1.916, 0.06, 23.592], [5.528, 2.748, 17.555], [7.165, 8.073, 21.822], [5.382, 9.683, 19.858], [0.074, 3.898, 18.033], [9.074, 8.755, 16.249], [10.108, 0.093, 15.844], [3.458, 0.154, 19.547], [10.442, 5.383, 19.455], [4.083, 3.344, 14.264], [3.656, 5.35, 21.629], [6.987, 5.454, 19.299], [8.921, 3.938, 22.114], [8.914, 5.313, 23.581], [3.545, 9.456, 17.989], [5.403, 4.205, 19.971], [8.923, 0.06, 23.591], [5.418, 0.061, 23.594], [5.415, 9.191, 22.121], [3.861, 5.493, 19.514], [3.664, 0.098, 21.637], [4.688, 7.026, 14.796], [0.17, 2.823, 21.832], [3.661, 6.601, 23.215], [1.918, 3.94, 22.118], [0.261, 0.276, 19.611], [0.169, 0.1, 21.633], [0.164, 8.074, 21.824], [5.421, 2.503, 23.64], [1.91, 7.753, 23.644], [6.575, 1.791, 19.009], [6.097, 6.31, 17.525], [3.87, 1.555, 18.04], [3.669, 1.354, 23.22], [5.41, 6.829, 19.883], [0.457, 6.964, 18.332], [5.882, 1.072, 16.368], [1.92, 2.503, 23.648], [5.416, 7.75, 23.642], [1.498, 10.123, 15.361], [8.195, 0.487, 17.464], [7.163, 6.603, 23.21], [9.09, 1.357, 19.779], [7.16, 5.349, 21.625], [5.201, 8.104, 18.246], [8.916, 9.191, 22.117], [0.17, 1.352, 23.221], [9.799, 2.063, 16.589], [3.567, 6.777, 17.914], [7.144, 9.838, 16.18], [7.172, 2.824, 21.827], [8.911, 7.753, 23.641], [7.19, 8.822, 18.14], [1.948, 4.561, 19.831], [1.914, 9.191, 22.118], [3.663, 8.074, 21.83], [3.926, 4.18, 17.924], [1.816, 1.538, 19.558], [1.914, 5.311, 23.591], [8.919, 2.504, 23.647], [9.099, 9.307, 19.927], [0.164, 6.605, 23.214], [1.884, 9.48, 20.064], [2.312, 3.032, 18.308], [5.321, 9.062, 16.326], [5.295, 3.846, 15.775], [4.46, 5.728, 16.283], [8.607, 2.603, 18.35], [5.341, 3.845, 12.86], [1.872, 8.165, 16.878], [1.321, 1.724, 11.005], [2.017, 0.883, 13.824], [1.244, 4.94, 13.99], [1.778, 2.811, 16.432], [4.056, 0.165, 16.358], [7.813, 4.428, 15.638], [10.459, 4.529, 15.417], [0.205, 9.933, 17.804], [10.494, 1.379, 14.06], [7.215, 3.986, 17.812]]}, "structure_after_r2SCAN": {"cell_angstrom": [10.5, 10.5, 29.0], "elements": "O Si O O O Si Si Si Si O O Si O O O O Si O O O O O O Si O Si O O O O O Si O O O O Si O O Si O O Si O Si Si O O O Si Si Si Si O Si Si O Si O O O Si Si O O O O O O O O O O Hf O O O Hf Hf Hf O O O Hf O O O O Hf Hf Hf Hf O Hf Hf O O O O O Hf Hf O O O Hf Hf Hf O O O O O O O Hf O O O O O O O Hf O O Hf Hf Hf O O Hf O O O O Hf O O O O O O Hf O Sc O O Sc Sc O Ag O Sc Sc O Sc Ag O O O O", "tags": "100111011111110000011000110101110111101010111000010100011101000001110001222211122121211111112122112221212221222211121112211212122111221122112212111111111111111111", "positions_angstrom": [[3.704, 1.565, 14.756], [4.524, 10.298, 6.016], [1.972, 4.996, 6.562], [3.109, 0.136, 9.681], [1.866, 4.405, 10.789], [1.259, 3.224, 11.704], [3.104, 3.962, 7.132], [8.208, 9.05, 13.303], [5.949, 9.588, 11.452], [0.799, 8.378, 10.737], [7.472, 9.077, 11.847], [10.53, 7.518, 11.948], [3.251, 0.626, 12.243], [7.489, 2.507, 9.976], [4.598, 0.019, 7.654], [3.506, 0.895, 5.352], [0.924, 6.164, 7.027], [7.426, 4.479, 6.409], [9.435, 8.549, 8.726], [9.663, 8.436, 12.998], [6.28, 0.677, 11.319], [1.912, 10.171, 6.957], [0.801, 6.593, 8.596], [9.848, 1.529, 6.36], [2.222, 3.201, 13.079], [0.353, 3.504, 16.353], [3.828, 8.836, 5.791], [8.759, 1.492, 12.075], [4.62, 3.964, 6.465], [3.086, 5.026, 14.812], [4.398, 5.228, 10.846], [10.418, 7.56, 9.578], [3.237, 8.404, 8.31], [8.294, 3.114, 14.112], [7.117, 8.203, 14.236], [5.981, 6.52, 12.547], [2.932, 1.242, 10.812], [7.57, 10.186, 7.609], [10.338, 3.58, 12.388], [2.565, 8.672, 6.836], [8.349, 10.364, 14.31], [9.697, 3.078, 6.766], [9.374, 2.444, 13.23], [5.1, 8.98, 12.713], [5.643, 7.695, 13.6], [2.15, 1.126, 6.235], [9.974, 0.565, 7.673], [9.91, 5.659, 6.643], [6.497, 2.114, 6.996], [3.375, 4.202, 10.148], [7.138, 0.727, 6.425], [7.767, 1.213, 10.857], [8.919, 4.444, 7.114], [8.658, 4.427, 8.733], [4.135, 9.626, 8.938], [7.355, 4.048, 9.605], [5.279, 9.152, 10.014], [5.719, 5.129, 11.794], [6.092, 4.233, 8.611], [0.972, 6.624, 12.867], [2.488, 2.455, 7.131], [8.942, 10.105, 8.491], [6.124, 3.7, 7.068], [1.508, 7.546, 6.353], [8.492, 1.073, 5.58], [7.062, 4.905, 10.922], [8.593, 0.174, 9.94], [9.63, 6.731, 10.783], [3.309, 4.565, 8.597], [6.03, 0.002, 5.48], [0.724, 1.404, 5.503], [3.739, 2.627, 10.412], [3.764, 3.017, 21.712], [5.514, 4.133, 21.993], [0.267, 5.544, 21.512], [5.507, 5.504, 23.462], [8.912, 4.33, 19.832], [7.458, 0.198, 19.311], [9.462, 8.385, 18.045], [7.266, 1.55, 23.103], [7.264, 0.294, 21.521], [8.756, 6.733, 19.066], [2.013, 0.254, 23.475], [5.615, 2.899, 17.45], [7.261, 8.268, 21.704], [5.466, 9.857, 19.751], [0.205, 4.078, 17.916], [9.155, 8.886, 16.138], [10.152, 0.25, 15.773], [3.541, 0.326, 19.434], [10.532, 5.552, 19.338], [4.142, 3.436, 14.2], [3.752, 5.544, 21.512], [7.072, 5.624, 19.17], [9.017, 4.132, 21.996], [9.01, 5.507, 23.463], [3.623, 9.624, 17.895], [5.493, 4.374, 19.857], [9.019, 0.255, 23.473], [5.514, 0.255, 23.476], [5.511, 9.385, 22.003], [3.946, 5.66, 19.403], [3.761, 0.293, 21.519], [4.714, 7.164, 14.754], [0.266, 3.017, 21.714], [3.757, 6.795, 23.097], [2.014, 4.135, 22.0], [0.348, 0.437, 19.492], [0.266, 0.295, 21.515], [0.26, 8.269, 21.707], [5.518, 2.697, 23.523], [2.006, 7.948, 23.527], [6.696, 1.952, 18.885], [6.168, 6.454, 17.418], [3.956, 1.731, 17.945], [3.765, 1.548, 23.103], [5.494, 7.002, 19.769], [0.543, 7.121, 18.22], [5.97, 1.215, 16.285], [2.017, 2.697, 23.53], [5.512, 7.945, 23.525], [1.543, 10.263, 15.302], [8.3, 0.593, 17.348], [7.259, 6.798, 23.092], [9.181, 1.52, 19.668], [7.257, 5.543, 21.508], [5.271, 8.269, 18.137], [9.012, 9.385, 21.999], [0.266, 1.546, 23.103], [9.867, 2.224, 16.523], [3.64, 6.942, 17.816], [7.209, 9.971, 16.069], [7.268, 3.018, 21.709], [9.007, 7.947, 23.524], [7.262, 8.965, 18.036], [2.044, 4.723, 19.734], [2.01, 9.385, 22.0], [3.759, 8.268, 21.713], [4.004, 4.345, 17.819], [1.892, 1.705, 19.437], [2.011, 5.505, 23.474], [9.015, 2.698, 23.53], [9.192, 9.469, 19.816], [0.26, 6.799, 23.097], [1.975, 9.65, 19.953], [2.386, 3.198, 18.195], [5.39, 9.205, 16.215], [5.364, 3.967, 15.684], [4.508, 5.842, 16.203], [8.685, 2.778, 18.257], [5.393, 3.91, 12.793], [1.948, 8.307, 16.728], [1.354, 1.786, 10.978], [2.058, 0.995, 13.762], [1.327, 5.052, 13.898], [1.852, 2.927, 16.314], [4.14, 0.312, 16.267], [7.834, 4.699, 15.46], [10.533, 4.664, 15.316], [0.284, 10.074, 17.702], [10.525, 1.503, 14.008], [7.297, 4.142, 17.696]]}, "run_times": ["melt and quench of 2 cells with the learned potential PET-MAD, 64 runs (162 atoms): 1,986 to 4,595 s each on 4 vCPUs (AMD EPYC, Intel Xeon).", "r²SCAN relaxation, 125 runs (162 atoms): 136 to 668 s each on 16 vCPUs (AMD EPYC, Intel Xeon).", "HSE06 single point, 4 runs (162 atoms): 524 to 683 s each on 16 vCPUs (AMD EPYC)."]}